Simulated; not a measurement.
{"title": "H* + H* → H₂(g), at the two atoms of one dimer (Ge–H and Ge–H) on Si(001)-2×1, with its top two layers of Ge", "sort": "recombinative desorption", "process": "epitaxy on Si from the vapour, or its doping, pretreatment or contamination", "equation": "H* + H* → H₂(g)", "surface": "Si(001)-2×1, with its top two layers of Ge: rows of dimers, eight to a cell. It is clean but for the reacting site. The site is the two atoms of one dimer (Ge and Ge), which each bear H. In the equation, * marks a group on the surface.", "series": [{"series": "recombinative desorption, as the top layers change (reaction: H* + H* → H₂(g); crystal: Si; face: (001)-2×1; cover of the other sites: none; site: the two atoms of one dimer)", "what_changes": "the top layers", "here": "with its top two layers of Ge, at the two atoms of one dimer (Ge–H and Ge–H)"}, {"series": "recombinative desorption, as the reaction changes (crystal: Si; face: (001)-2×1; cover of the other sites: none; site: the two atoms of one dimer; top layers: with its top two layers of Ge)", "what_changes": "the reaction", "here": "H* + H* → H₂(g), at the two atoms of one dimer (Ge–H and Ge–H)"}, {"series": "recombinative desorption, as the cover of the other sites changes (reaction: H* + H* → H₂(g); crystal: Si; face: (001)-2×1; top layers: with its top two layers of Ge; at the two atoms of one dimer (Ge–H and Ge–H))", "what_changes": "the cover of the other sites", "here": "none"}, {"series": "recombinative desorption, as the site changes (reaction: H* + H* → H₂(g); crystal: Si; face: (001)-2×1; cover of the other sites: none; top layers: with its top two layers of Ge)", "what_changes": "the site", "here": "at the two atoms of one dimer (Ge–H and Ge–H)"}], "method": {"slab": "The slab has 7 atomic layers, and was built at the bulk's r²SCAN+rVV10 lattice constants. Its lowest two layers are held, as is the underside's ending of H. The top's reconstruction and cover were chosen, and weren't tested against others. For this record DFT relaxed all but the 64 held atoms of the slab's 146 (Ge₃₂Si₈₀H₃₄), in a periodic cell of 15.37 by 15.37 Å at 90° (2.36 nm²) that is 25 Å high.", "dft": "Plane-wave PAW DFT in our DFT code, with a cutoff of 510 eV (around which the plane waves fade out), the single k-point (0.25, 0.25), Gaussian smearing of 0.02 eV and a dipole correction. Each gas is one molecule in a box, at the same cutoff. Structures were converged on r²SCAN+rVV10's own forces, to 0.03 eV/Å unless a doubt says otherwise, by our optimiser, in which a learned potential only chooses the next point. Each energy is then a single point with a search for lower electronic states, magnetic ones included. The values in HSE06-D3(BJ), rev-vdW-DF2 and RPBE are such single points on r²SCAN+rVV10's structures, and not those methods' own minima or saddles. RPBE has no dispersion term, so can put a state that dispersion binds, as it does a large adsorbed molecule, far too high.", "search": "Paths were searched with the potential PET-MAD (PET-MAD-S 1.6, learned from r²SCAN without spin), with D3(BJ) added. From 3 choices of reacting atoms it relaxed 189 poses with the bonds half made, tried to climb from 3 of them to saddles, and drove the bonds from 20 other starts, and found 23 paths, repeats included. 2 of the lowest paths were then tried in DFT. The record gives one that runs downhill from the gas if there is one, and otherwise the lowest, preferring those without side reactions. Each saddle has a negative curvature in DFT, and was followed down on both sides. A lower path, or another reaction altogether, may exist.", "zero_point_terms": "They are harmonic, from the vibrations of 8 atoms at and around the reacting bonds, with all the others held. Each is for r²SCAN+rVV10's own states, and needn't suit a method whose value is between others.", "warnings": "The optimiser's points go through the program's interface for dynamics, which can warn of a trajectory's energy whenever the search jumps to an unrelated structure. A real change of electronic state at a given structure shows against its single point, and is then listed as a doubt."}, "known_errors": ["This sort of step missed our check against measurements. Against 6 measured barriers to the desorption of H₂ from Si, Ge and diamond, and of HCl and HBr from Ge, with zero-point terms added and the lowest of our mechanisms for each, r²SCAN+rVV10 was off by 0.33 eV on average (15% of their mean size), and too high in 4. On the same structures the error was 0.34 eV (15%) in HSE06-D3(BJ), 0.43 eV (19%) in rev-vdW-DF2, 0.49 eV (21%) in RPBE. Of 8 differences over 0.3 eV between those cases, r²SCAN+rVV10 had the right sign in 8, and was off by 0.63 eV (39%) on average. Most of the references rest on desorption peaks with an assumed prefactor, and are uncertain by about 15%. The largest misses, on diamond, are each for one mechanism. ", "In 94 random steps of this kind, a second search with two to four times the tries found a path more than 0.1 eV lower, or one with no barrier, in 6, where barriers averaged 1.0 eV. Six slower ones hadn't ended, and neither search can find a mechanism that wasn't among its routes.", "On our structures, mostly of non-metals, VASP's single points repeated 133 of r²SCAN+rVV10's barriers to 0.008 eV on average (1% of their mean size), and 159 reaction energies to 0.012 eV (1%). A finer k-mesh moved such values by under 0.01 eV on average (under 1%), and by 0.17 eV at most.", "Energies are electronic ones, extrapolated to no smearing, with no zero-point, thermal or entropy terms and no spin–orbit coupling. They hold for this slab and coverage, and the slab's size wasn't varied for this case."], "doubts": ["Some of these results are doubtful; see the notes after them."], "reacting_bonds": {"site_and_mechanism": "the two groups join and leave", "bonds_to_form": ["H145–H146"], "bonds_to_break": ["Ge11–H145", "Ge12–H146"]}, "outcome": "One saddle was found on the path.", "values": [{"quantity": "barrier", "definition": "The energy of the saddle less that of the surface before the step. The path itself starts 0.76 eV above the latter, and no barrier between those two was calculated.", "eV": {"r²SCAN+rVV10": 1.99, "HSE06-D3(BJ)": 1.98, "rev-vdW-DF2": 1.72, "RPBE": 1.76}, "agreement": "The slab's 3 methods with dispersion span 0.27 eV, or 14% of r²SCAN+rVV10's value.", "zero_point_term_to_add_eV": {"r²SCAN+rVV10": -0.11}}, {"quantity": "reverse barrier", "definition": "The energy of the saddle less that of the path's end.", "eV": {"r²SCAN+rVV10": 0.86, "HSE06-D3(BJ)": 0.92, "rev-vdW-DF2": 0.98, "RPBE": 1.06}, "agreement": "The slab's 3 methods with dispersion span 0.12 eV, or 14% of r²SCAN+rVV10's value.", "zero_point_term_to_add_eV": {"r²SCAN+rVV10": -0.03}}, {"quantity": "reaction energy", "definition": "The energy of the products apart less that of the surface before the step. It's negative where the step releases energy. The surface after is the lowest of 3 relaxed forms.", "eV": {"r²SCAN+rVV10": 1.21, "HSE06-D3(BJ)": 1.18, "rev-vdW-DF2": 0.81, "RPBE": 0.66}, "agreement": "The slab's 3 methods with dispersion agree on the sign, and span 0.40 eV, or 33% of r²SCAN+rVV10's value. RPBE, without dispersion, has the same sign as r²SCAN+rVV10.", "zero_point_term_to_add_eV": {"r²SCAN+rVV10": -0.14}}, {"quantity": "reaction energy before anything leaves", "definition": "The energy of the path's end less that of the surface before the step.", "eV": {"r²SCAN+rVV10": 1.13, "HSE06-D3(BJ)": 1.06, "rev-vdW-DF2": 0.74, "RPBE": 0.7}, "agreement": "The slab's 3 methods with dispersion agree on the sign, and span 0.39 eV, or 35% of r²SCAN+rVV10's value. RPBE, without dispersion, has the same sign as r²SCAN+rVV10.", "zero_point_term_to_add_eV": {"r²SCAN+rVV10": -0.08}}, {"quantity": "desorption energy of what leaves", "definition": "The energy of the products apart less that of the path's end. It includes the surface's relaxation afterwards, and no barrier to it was searched for.", "eV": {"r²SCAN+rVV10": 0.08, "HSE06-D3(BJ)": 0.11, "rev-vdW-DF2": 0.07, "RPBE": -0.04}, "agreement": "The slab's 3 methods with dispersion agree on the sign, and span 0.04 eV. RPBE, without dispersion, has the opposite sign to r²SCAN+rVV10.", "zero_point_term_to_add_eV": {"r²SCAN+rVV10": -0.06}}], "rate_constants": {"about": "log₁₀ of rates in s⁻¹ over one saddle at one site, by harmonic transition-state theory. Each takes its method's energies, and r²SCAN+rVV10's quantum vibrations of the atoms that the zero-point terms cover, with those under 50 cm⁻¹ raised to that. The spread is that of the methods with dispersion. It isn't the whole error, since tunnelling, other paths, anharmonic motion and the other atoms' entropy are left out. None is given where a barrier is too low for the theory, or from a molecule that the method binds by under 3kT. They haven't been checked against measurements, and aren't rates of growth or etching.", "tables": [{"of": "From the surface before the step over the saddle.", "rates": [{"celsius": 400, "log10_per_second": {"r²SCAN+rVV10": -0.7, "HSE06-D3(BJ)": -0.7, "rev-vdW-DF2": 1.3, "RPBE": 1.0}, "spread_in_decades": 2.0}, {"celsius": 600, "log10_per_second": {"r²SCAN+rVV10": 2.6, "HSE06-D3(BJ)": 2.6, "rev-vdW-DF2": 4.1, "RPBE": 3.9}, "spread_in_decades": 1.5}, {"celsius": 800, "log10_per_second": {"r²SCAN+rVV10": 4.7, "HSE06-D3(BJ)": 4.7, "rev-vdW-DF2": 5.9, "RPBE": 5.8}, "spread_in_decades": 1.2}, {"celsius": 1000, "log10_per_second": {"r²SCAN+rVV10": 6.1, "HSE06-D3(BJ)": 6.1, "rev-vdW-DF2": 7.2, "RPBE": 7.0}, "spread_in_decades": 1.1}]}]}, "states": {"about": "All of these are r²SCAN+rVV10's, unless a key names another method. An atom's number is its place in the cell, and a bonded neighbour is any atom within about 1.3 times the sum of the covalent radii, which at a saddle can be a mere contact. Energies count from the surface before the step, with any arriving gas far away. An imaginary wavenumber is from DFT's curvature along a direction that the optimiser's model gave, so its size is a lower limit. Stiff vibrations are the harmonic ones above 1300 cm⁻¹, of the atoms around the reacting bonds alone. Bader's charges are left out where their basins were doubtful, and on a slab with covalent bonds between like atoms, where their signs can mislead. Löwdin's are on another scale, and are too positive by the electrons that their orbitals miss, as their mean shows. A slab's gap and edges are those of the whole thin slab at its k-points, surface states and underside included, so they aren't the material's own. Those points omit Γ, so they can overstate even the slab's gap, and serve only to compare states. Where a molecule has no bound empty level, its LUMO is a state of its box. The dipole is the whole cell's, and is positive where its positive end is on top.", "in_order": [{"state": "the surface before the step", "is": "a minimum", "energy_eV": 0.0, "lengths_Å": {"H145–H146": 3.64, "Ge11–H145": 1.53, "Ge12–H146": 1.54}, "stiff_vibrations_per_cm": [2054, 2068], "bonded_neighbours_Å": {"Ge11": "H145 1.53, Ge23 2.42, Ge27 2.42, Ge12 2.48", "Ge12": "H146 1.54, Ge24 2.42, Ge28 2.42, Ge11 2.48", "H145": "Ge11 1.53", "H146": "Ge12 1.54"}, "loewdin_charges_e": {"Ge11": 0.12, "Ge12": 0.1, "H145": -0.01, "H146": -0.01, "mean of all atoms": 0.04}, "gap_eV": {"r²SCAN+rVV10": 0.79, "HSE06-D3(BJ)": 1.17}, "band_edges_from_the_vacuum_eV": {"r²SCAN+rVV10": {"highest_filled": -5.04, "lowest_empty": -4.25}, "HSE06-D3(BJ)": {"highest_filled": -5.16, "lowest_empty": -3.99}}, "dipole_e_Å": 0.02}, {"state": "the path's start", "is": "a minimum", "energy_eV": 0.76, "lengths_Å": {"H145–H146": 2.4, "Ge11–H145": 1.77, "Ge12–H146": 1.54}, "other_bonds_since_the_reactants": "Ge12–H145 formed, and Ge11–Ge12 parted"}, {"state": "the saddle", "is": "a saddle", "energy_eV": 1.99, "lengths_Å": {"H145–H146": 1.11, "Ge11–H145": 2.02, "Ge12–H146": 1.69}, "angles_deg": {"Ge11–H145–H146": 161, "Ge12–H146–H145": 74}, "imaginary_wavenumber_per_cm": 1184, "stiff_vibrations_per_cm": [1378, 1638], "bonded_neighbours_Å": {"Ge11": "Ge27 2.48, Ge23 2.48, Ge12 2.72", "Ge12": "H146 1.69, H145 1.74, Ge24 2.42, Ge28 2.42, Ge11 2.72", "H145": "Ge12 1.74", "H146": "Ge12 1.69"}, "loewdin_charges_e": {"Ge11": -0.11, "Ge12": 0.13, "H145": 0.14, "H146": 0.04, "mean of all atoms": 0.04}, "gap_eV": {"r²SCAN+rVV10": 0.8, "HSE06-D3(BJ)": 1.19}, "dipole_e_Å": 0.03}, {"state": "the path's end", "is": "a minimum", "energy_eV": 1.13, "lengths_Å": {"H145–H146": 0.75, "Ge11–H145": 3.75, "Ge12–H146": 2.81}, "stiff_vibrations_per_cm": [4331], "bonded_neighbours_Å": {"Ge11": "Ge27 2.50, Ge23 2.50, Ge12 2.53", "Ge12": "Ge24 2.41, Ge28 2.41, Ge11 2.53", "H145": "H146 0.75", "H146": "H145 0.75"}, "loewdin_charges_e": {"Ge11": -0.09, "Ge12": 0.23, "H145": 0.05, "H146": 0.05, "mean of all atoms": 0.04}, "gap_eV": {"r²SCAN+rVV10": 0.77, "HSE06-D3(BJ)": 1.16}, "dipole_e_Å": 0.04}, {"state": "the surface after the step", "is": "a minimum", "bonded_neighbours_Å": {"Ge11": "Ge23 2.50, Ge27 2.50, Ge12 2.52", "Ge12": "Ge28 2.40, Ge24 2.40, Ge11 2.52"}, "loewdin_charges_e": {"Ge11": -0.08, "Ge12": 0.23, "mean of all atoms": 0.04}, "gap_eV": {"r²SCAN+rVV10": 0.76, "HSE06-D3(BJ)": 1.14}, "band_edges_from_the_vacuum_eV": {"r²SCAN+rVV10": {"highest_filled": -5.04, "lowest_empty": -4.28}, "HSE06-D3(BJ)": {"highest_filled": -5.16, "lowest_empty": -4.02}}, "dipole_e_Å": 0.0}, {"state": "the leaving gas", "is": "a molecule of H₂", "lengths_Å": {"H145–H146": 0.74}, "stiff_vibrations_per_cm": [4430], "bonded_neighbours_Å": {"H145": "H146 0.74", "H146": "H145 0.74"}, "loewdin_charges_e": {"H145": 0.04, "H146": 0.04, "mean of all atoms": 0.04}, "homo_lumo_gap_eV": {"r²SCAN+rVV10": 10.91, "HSE06-D3(BJ)": 11.49}}]}, "structures": {"about": "Positions in Å of the reacting groups and the atoms that hold them, with the vacuum along +z. The slab is periodic in its plane, so two bonded atoms may be printed a cell apart. The minima and saddles are r²SCAN+rVV10's.", "the path's start": "Ge11 7.92 7.69 15.53; Ge12 11.30 7.69 15.04; Ge23 7.76 5.89 13.82; Ge24 11.47 5.62 13.82; Ge27 7.76 9.48 13.82; Ge28 11.47 9.76 13.82; H145 9.69 7.69 15.53; H146 11.90 7.69 16.45", "the saddle": "Ge11 8.23 7.68 15.46; Ge12 10.85 7.69 14.75; Ge23 7.78 5.87 13.82; Ge24 11.46 5.55 13.81; Ge27 7.78 9.49 13.82; Ge28 11.45 9.83 13.81; H145 10.06 7.69 16.30; H146 11.16 7.69 16.42", "the path's end": "Ge11 8.19 7.69 15.54; Ge12 10.57 7.69 14.69; Ge23 7.74 5.90 13.84; Ge24 11.48 5.63 13.83; Ge27 7.74 9.47 13.84; Ge28 11.48 9.75 13.83; H145 11.50 7.70 17.30; H146 12.18 7.71 16.99"}, "notes_on_the_results": {"doubts": ["As relaxed, the path's start differs from the surface as it was built and described: it has lost 1 Ge–Ge bond.", "The path's start lies 0.76 eV above the surface before the step. No path up to it was converged, so a higher saddle may lie there.", "By the path's start, Ge11–Ge12 parted too. The equation doesn't show that, and the energies include it."]}, "run_times": ["relaxations with the learned potential PET-MAD and D3(BJ) (146 atoms): 35 s on 8 vCPUs (AMD EPYC).", "r²SCAN+rVV10 relaxation in our DFT code, with the learned potential PET-MAD choosing the steps, 6 runs (144 to 146 atoms): 59 to 130 s each on 16 vCPUs (AMD EPYC).", "r²SCAN+rVV10 single point in our DFT code, with a search for lower electronic states, 10 runs (144 to 146 atoms): 126 to 556 s each on 16 vCPUs (AMD EPYC, Intel Xeon).", "search for the step's paths with the learned potential PET-MAD and D3(BJ) (146 atoms): 1,356 s on 16 vCPUs (AMD EPYC).", "r²SCAN+rVV10 search for saddles and their ends in our DFT code, with the learned potential PET-MAD choosing the steps (146 atoms): 896 s on 16 vCPUs (AMD EPYC).", "r²SCAN+rVV10 relaxation of a molecule in our DFT code, with the learned potential PET-MAD choosing the steps (2 atoms): 11 s on 8 vCPUs (Intel Xeon).", "r²SCAN+rVV10 single point of a molecule in our DFT code, with a search for lower electronic states (2 atoms): 27 s on 8 vCPUs (Intel Xeon).", "rev-vdW-DF2 single point of a molecule in our DFT code, with a search for lower electronic states (2 atoms): 28 s on 8 vCPUs (Intel Xeon).", "RPBE single point of a molecule in our DFT code, with a search for lower electronic states (2 atoms): 14 s on 8 vCPUs (Intel Xeon).", "HSE06-D3(BJ) single point of a molecule in our DFT code, with a search for lower electronic states (2 atoms): 26 s on 8 vCPUs (Intel Xeon).", "rev-vdW-DF2 single point in our DFT code, with a search for lower electronic states (146 atoms): 141 s on 16 vCPUs (AMD EPYC).", "RPBE single point in our DFT code, with a search for lower electronic states (146 atoms): 102 s on 16 vCPUs (AMD EPYC).", "HSE06-D3(BJ) single point in our DFT code, with a search for lower electronic states (146 atoms): 27 s on one H200.", "rev-vdW-DF2 single points on 3 structures in our DFT code, with a search for lower electronic states (146 atoms): 221 s on 16 vCPUs (AMD EPYC).", "RPBE single points on 3 structures in our DFT code, with a search for lower electronic states (146 atoms): 302 s on 16 vCPUs (Intel Xeon).", "HSE06-D3(BJ) single points on 3 structures in our DFT code, with a search for lower electronic states (146 atoms): 7,247 s on 16 vCPUs (Intel Xeon).", "r²SCAN+rVV10 force constants by finite differences in our DFT code, 4 runs (144 to 146 atoms): 599 to 1,202 s each on 16 vCPUs (AMD EPYC).", "r²SCAN+rVV10 force constants by finite differences in our DFT code (2 atoms): 55 s on 8 vCPUs (Intel Xeon)."]}